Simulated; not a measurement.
{"formula": "LaRh2Si2N", "space_group": "I4/mmm", "property": "surface energy and work function", "of": {"face": "(0 0 1)", "terminations": ["Si, with 2 Rh at 1.20 Å beneath it as cut", "LaN, with Si at 1.73 Å beneath it as cut"]}, "method": {"name": "r²SCAN on a slab", "program": "dft", "known_error": "In our r²SCAN tests, work functions were 0.2 eV too low on average and up to 0.7 (37 faces of 16 crystals), and five elements' mean surface energies within 21% of measurement; compounds' are untested."}, "notes": ["The surface stress is rough: in our test on one face of a metal, it went from 0.8 to 1.9 N/m with the mesh and the thickness.", "The cut breaks 24.6 La–Rh (3.55 Å) and 6.2 Si–N (1.73 Å) bonds per nm², for the two new faces together.", "The slab's two sides differ, so its energy and stress are their means, and any pair of numbers is in the order of the terminations.", "The slab is bare and stoichiometric. A learned potential (PET-OMat) chose its cut and starting positions, from which r²SCAN relaxed it, with its middle held. A reconstruction may have been missed, and no other thickness was tried."], "structure": {"cell": {"a": 4.03, "c": 11.715}, "sites": [["La", "2a", 0, 0, 0], ["Rh", "4d", 0, 0.5, 0.25], ["Si", "4e", 0, 0, 0.3525], ["N", "2b", 0, 0, 0.5]], "relaxed_in": "r²SCAN", "starting_structure": "a calculated one, made by putting other elements into a structure from the Materials Project or the Crystallography Open Database and relaxing it with the learned potential PET-OMat", "slab": {"atoms": 36, "thickness_A": 17.6, "surface_cell": {"a": 5.7, "b": 5.7, "gamma": 90.0}}}, "values": {"mean_surface_energy_J_per_m2": 1.28, "work_function_eV": [4.82, 2.14], "mean_tensile_surface_stress_averaged_over_directions_N_per_m": 0.7, "outer_atoms_move_out_from_slab_middle_A": [{"Si": -0.09}, {"La": -0.19, "N": 0.03}]}, "ground_state": {"method": "r²SCAN", "program": "dft", "energy_above_hull_meV_per_atom": 0, "magnetic_order": "none"}, "notes_on_the_results": {"notes": ["Relaxing doubles the face's cell."]}, "run_times": {"this_property": ["The learned potential PET-OMat, first guess at the structure, which DFT may not use (6 atoms): 17 s on 4 vCPUs (AMD EPYC).", "The learned potential PET-OMat, screening and relaxations of candidate slabs, 3 runs (at most 112 atoms): from 61 s (1 face) to 2.8 min (12 faces) on 16 vCPUs, summing to 5.0 min.", "r²SCAN relaxation in a fixed cell, 5 runs (cell with vacuum): from 46 s (36 atoms, 49 k-points, 5 steps) to 97 s (24 atoms, 81 k-points, 6 steps) on 16 vCPUs, summing to 5.4 min.", "r²SCAN single point, 8 runs: from 17 s (12 atoms, 1,200 k-points) to 3.5 min (60 atoms, 49 k-points, cell with vacuum) on 16 vCPUs, summing to 13 min.", "r²SCAN single point, 2 runs (6 atoms): 2.6 min (3,528 k-points) and 3.1 min (2,352 k-points) on 4 vCPUs (Intel Xeon).", "Together these used 6.8 vCPU-hours.", "These runs were for 5 cuts of its faces together."]}}